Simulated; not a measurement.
{"defect": "a vacancy of O", "passivant": "2 F", "place": "0.3 Å into the amorphous ZrO₂ from interface 1, amorphous ZrO₂ under amorphous SiO₂", "stack": "amorphous ZrO₂ on amorphous SiO₂", "series": ["the passivants of one O vacancy (at O71, a vacancy of O) in a stack of amorphous ZrO₂ on amorphous SiO₂, by the passivant", "2 F, at the vacancy that O71 leaves in a stack of amorphous HfO₂ on amorphous SiO₂, and in stacks of the same bonding, by the share of Zr among Hf and Zr"], "model": "The clean cell has 225 atoms and is 11.0 × 11.0 Å in the plane. It repeats 12 Å of amorphous ZrO₂ and 12 Å of amorphous SiO₂, with no vacuum. The periodic stack has 12 Å of amorphous ZrO₂ and 12 Å of amorphous SiO₂, with two abrupt interfaces and no hydrogen. Both glasses were melted and quenched together, with walls to keep their cations from mixing, on the learned potential NEP89, and then annealed on the learned potential PET-MAD, while a restraint kept the layers from polarising along the normal. This one was chosen from 12 that r²SCAN relaxed, by their energies, gaps, built-in fields and odd coordinations. It was made with Hf, of which Zr then replaced all. r²SCAN aged it by keeping whichever of 483 local disturbances lowered it, and relaxed its atoms and its period at a fixed area. It is one model of many possible local structures.", "method": "Plane-wave PAW DFT in our DFT code, with waves that fade out about a cutoff of 510 eV and end at 561, the one k-point (¼, ¼, ¼) and 0.01 eV of Gaussian smearing. The meta-GGA r²SCAN and the screened hybrid HSE06 each relaxed all the atoms, at a fixed lattice. The learned potential PET-MAD, which knows no charge, relaxed 74 starts of the bare defect and 104 with the passivant, and proposed their forms. Rough neutral single points, and then the relaxed states' orbitals, suggested which charges could be stable with the Fermi level between about -0.8 and 6.7 eV on HSE06's scale below. No charge past ±4 was tried, nor past ±2 in a cell that differs from the clean one only by an O atom or an added H. r²SCAN relaxed the likeliest forms, and any that were built by rule, with the charge +2, +1 or 0 when bare and +2, +1 or 0 with the passivant. In each charge that the bare defect or the passivated one held, it also relaxed any new form among the lowest two that another learned potential found from those forms and 32 or more distortions. For the bare and the passivated defect that search had two rounds, whose starts and forms are counted together, repeats included. The second had more and other distortions, and handed up to twice as many forms to r²SCAN. HSE06 relaxed the lowest of them, and further starts. Each charge's lowest state was then solved again with a free spin and a search for lower electronic states. A charge counts only if it stays at the defect, and its periodic images are removed by this study's own solution of Komsa and Pasquarello's model for layered dielectrics. The single points are only of the charges that HSE06 holds. So small a cell can't show a shallow level. A layer's band edges are calculated apart, in the same functional on a k-mesh, and lined up by the potential at its inner atoms. They are the bulk material's, and lack a thin layer's confinement, though a monolayer's are those of the lone sheet. A crystal's have r²SCAN's shift from spin–orbit coupling, which nothing else has, and a glass's lie in the tails of its bands. No energy has vibrations or temperature.", "known_errors": "Against 10 measured activation energies of H₂'s reaction with dangling bonds and of the H's loss, with zero-point terms, HSE06 was 0.35 eV off on average (16% of their size). That missed our marks, but beat predicting no change between like cases. The others' mean misses were: HISS 0.36 eV (17%), r²SCAN 0.39 eV (18%). At the Si and Ge of a channel, its barriers counted from H₂ in the gas were on average 0.33 eV too low (21%), and its energies to free an H atom 0.48 eV too high (18%). Some of the measured barriers count from H₂ dissolved in the oxide, which could move that first error by 0.1 eV (6%) either way. Those are all in Si, SiGe, SiC or SiO₂, and no other material's, passivant's or step's energy was checked. r²SCAN's anharmonic X–H stretches were on average 2.6% from 12 measured ones, some of them on free surfaces. That failed our check, as it did no better between like cases than predicting no change. Against 10 measured levels of dangling bonds at Si and SiC under SiO₂, HSE06 was 0.58 eV off on average (28% of the gap). That failed our check, as it did no better between like cases than predicting no change. On Si its +1/0 levels were on average 0.31 eV too low (28%), and its 0/−1 levels 0.13 eV too high (12%). On SiC those of a C adatom over a second-layer C, which may not be the measured centre, were 2.01 eV too high (62%). Against 46 measured levels of main-group defects in bulk crystals, placed in the middle of such stacks' channels, HSE06 gave a value for 43, and was 0.13 eV off on average (7% of the gap). That missed our marks, but beat predicting no change between like cases. Against 24 measured levels of transition metals placed likewise, HSE06 was 0.18 eV off on average (13% of the gap). That passed our check. Against 9 measured levels in insulators, which are less surely assigned, HSE06 gave a value for 7, and was 0.54 eV off on average (8% of the insulator's calculated gap), mostly too low. That missed our marks, but beat predicting no change between like cases. Against 36 measured valence offsets at insulators, HSE06 was 0.73 eV off on average (36% of their size), mostly too low. That missed our marks, but beat predicting no change between like cases. HSE06's isotropic hyperfine couplings were a median of 22% from 9 measured ones. That missed our marks, but beat predicting no change between like cases. A 4×4 k-mesh moved r²SCAN's formation energies of seven defects by up to 0.03 eV (about 1%) in a stack on Si that is 12 Å wide, and a Si vacancy's by 0.18 eV (about 5%) in one of 11 Å. The search for forms had one round unless the method says two, and it can miss a lower one, above all in a glass. After one round, a harder search put some charge over 0.1 eV lower in r²SCAN in 18 of 70 random defects, by 0.55 eV on average (19% of those formation energies) and up to 1.3. After two, a third round did so in 8 of 50 others, by 0.47 eV on average (23% of those formation energies) and up to 1.0. A state with fewer than two unpaired electrons had our DFT code's light search for lower electronic states, and its standard one lowered none of 180 such states. In 139 defects, VASP's r²SCAN levels on the same structures differed by 0.02 eV on average (0.8% of the first layer's HSE06 gap). In 73 cases drawn at random, a wider search from another seed found a passivated form over 0.1 eV lower in r²SCAN for 21, by up to 3.44 eV (74% of its binding energy). In 69 cases, VASP's r²SCAN binding energy on the same structures differed by 0.03 eV on average (0.5%).", "notes": ["The lone interstitial: In HSE06's charge −1 it brings the new bond Si140–F226. Charge +1 is lower in part of the gap, with holes in a new bond between two of the stack's anions beside the F.", "Bare: No vacancy was annealed. An ionic glass can close up around an ionised one, so charge +2 may reach lower forms, which would raise its levels. In two bulk cells of amorphous IGZO, anneals gained 0.5 to 0.9 eV, though much of that may have been the glass's own ageing.", "With the passivant: Other charges were tried only in r²SCAN, which gave none that HSE06 took up. This cell can't show a shallow level."], "conventions": "Edges, levels and orbitals count from each functional's own valence edge of amorphous ZrO₂, where that layer comes nearest to the bare defect, though a lone interstitial inside that layer counts from the edge at its own place. A built-in field makes that edge vary with depth, which moves any energy that changes the charge. A binding energy is what it takes to remove the passivant, and a reaction energy is negative where passivation gives energy off. An energy at an edge or at mid-gap has the Fermi level there in amorphous ZrO₂, and each defect in its lowest held charge. Atoms keep their numbers in the clean stack, added ones follow those, and z runs across the layers. Each near atom is at its periodic image nearest the defect, so a bond may cross the cell's edge. An IAO charge is an atom's charge in our DFT code's intrinsic atomic orbitals.", "band_edges_eV": {"HSE06": {"amorphous ZrO₂": {"valence": 0.0, "conduction": 5.06}, "amorphous SiO₂": {"valence": -0.77, "conduction": 6.7}}, "HISS": {"amorphous ZrO₂": {"valence": 0.0, "conduction": 5.85}, "amorphous SiO₂": {"valence": -0.88, "conduction": 7.66}}, "TASK": {"amorphous ZrO₂": {"valence": 0.0, "conduction": 4.67}, "amorphous SiO₂": {"valence": -0.77, "conduction": 7.72}}, "r²SCAN": {"amorphous ZrO₂": {"valence": 0.0, "conduction": 3.99}, "amorphous SiO₂": {"valence": -0.65, "conduction": 5.71}}}, "binding_energy_eV": {"against 2 free F atoms": {"with both in charge 0": {"HSE06": 10.8, "HISS": 11.15, "r²SCAN": 11.46}, "at the valence edge": {"HSE06": 4.2, "HISS": 3.45, "r²SCAN": 6.39}, "at mid-gap": {"HSE06": 9.27, "HISS": 9.31, "r²SCAN": 10.38}, "at the conduction edge": {"HSE06": 10.8, "HISS": 11.15, "r²SCAN": 11.46}}, "against 2 separate atoms of interstitial F, as found at one place 4.9 Å into the amorphous SiO₂": {"at the valence edge, with that as the fluoride ion": {"HSE06": 5.51, "r²SCAN": 5.59}, "at mid-gap, with that as the fluoride ion": {"HSE06": 5.51, "r²SCAN": 5.59}, "at the valence edge, with that in its lowest charge, which in HSE06 is +1": {"r²SCAN": 3.3}}}, "reaction_energy_at_mid-gap_eV": {"exchanging atoms with F₂ molecules": {"HSE06": -7.71, "HISS": -8.01, "r²SCAN": -8.67}, "from 2 HF, giving off H₂": {"HSE06": -1.9, "HISS": -1.93, "r²SCAN": -3.04}}, "effect on the gap of amorphous ZrO₂": {"bare, it has a deep level in the gap; with the passivant, it is neutral across the gap": ["HSE06", "HISS", "r²SCAN"]}, "lowest_held_charges_as_the_Fermi_level_rises_through_that_gap": {"passivated": {"HSE06": ["0"], "HISS": ["0"], "r²SCAN": ["0"]}}, "charge_transition_levels_eV": {"bare": {"+2/+1, which are never the lowest together in HSE06": {"HSE06": 4.13, "HISS": 4.64, "TASK": 4.0, "r²SCAN": 3.28}, "+2/0": {"HSE06": 3.3, "HISS": 3.85, "TASK": 3.03, "r²SCAN": 2.54}, "+1/0, which are never the lowest together in HSE06": {"HSE06": 2.47, "HISS": 3.05, "TASK": 2.06, "r²SCAN": 1.79}}, "passivated": "No deep level was found."}, "agreement_of_the_functionals": {"spread_of_the_binding_energy_at_mid-gap": "1.11 eV, or 12% of HSE06's binding energy", "all_give_the_reaction_with_the_elements_one_sign": true, "all_give_one_effect_on_the_gap": true}, "bare_at_mid-gap_in_HSE06": [{"charge": "+2", "net_spin_moment_mu_B": 0, "atoms": [{"atom": "Si131", "bonds_angstrom": {"O61": 1.588, "O83": 1.612, "O76": 1.638, "O209": 1.706}, "bond_angles_degrees": [88.8, 109.1, 111.4, 111.6, 115.2, 119.0], "iao_charge": 1.8, "iao_charge_in_the_clean_stack": 1.77}, {"atom": "Zr19", "bonds_angstrom": {"O100": 1.932, "O43": 1.948, "O47": 2.065, "O198": 2.078, "O209": 2.166}, "iao_charge": 1.61, "iao_charge_in_the_clean_stack": 1.6}, {"atom": "Zr10", "bonds_angstrom": {"O179": 1.928, "O177": 2.056, "O91": 2.061, "O215": 2.075, "O195": 2.149}, "iao_charge": 1.64, "iao_charge_in_the_clean_stack": 1.64}, {"atom": "O220", "bonds_angstrom": {"Zr17": 2.028, "Zr8": 2.09, "Zr25": 2.13}, "bond_angles_degrees": [109.5, 115.1, 120.7], "iao_charge": -0.8, "iao_charge_in_the_clean_stack": -0.81}, {"atom": "Zr11", "bonds_angstrom": {"O181": 1.994, "O84": 2.043, "O194": 2.109, "O65": 2.186, "O204": 2.187, "O163": 2.195}, "iao_charge": 1.63, "iao_charge_in_the_clean_stack": 1.63}, {"atom": "O69", "bonds_angstrom": {"Zr8": 2.098, "Zr20": 2.111, "Zr34": 2.122}, "bond_angles_degrees": [98.1, 103.4, 114.7], "iao_charge": -0.81, "iao_charge_in_the_clean_stack": -0.86}, {"atom": "Zr20", "bonds_angstrom": {"O106": 2.086, "O222": 2.101, "O69": 2.111, "O195": 2.118, "O91": 2.141, "O109": 2.146}, "iao_charge": 1.61, "iao_charge_in_the_clean_stack": 1.61}, {"atom": "O50", "bonds_angstrom": {"Zr40": 2.01, "Zr34": 2.07, "Zr14": 2.287}, "bond_angles_degrees": [92.2, 109.3, 147.8], "iao_charge": -0.79, "iao_charge_in_the_clean_stack": -0.8}], "distances_across_the_defect_angstrom": {"Si131–Zr19": 3.57}, "new_bonds_angstrom": {"Zr14–O50": 2.29, "Si131–O209": 1.71}, "broken_bonds_angstrom": {"Zr10–O220": 2.98, "Zr11–O69": 3.17, "Zr20–O50": 2.99}, "largest_move_of_a_host_atom_angstrom": {"within 5 Å": 1.67, "beyond": 0.55}, "included_correction_for_periodic_images_eV": 0.26}], "passivated_in_HSE06": [{"charge": "0", "net_spin_moment_mu_B": 0, "atoms": [{"atom": "F226", "bonds_angstrom": {"Zr1": 2.128, "Zr36": 2.198}, "bond_angles_degrees": [109.8], "iao_charge": -0.53}, {"atom": "F227", "bonds_angstrom": {"Si131": 1.625, "Zr19": 2.378}, "bond_angles_degrees": [123.2], "iao_charge": -0.51}, {"atom": "Si131", "bonds_angstrom": {"O61": 1.591, "O76": 1.593, "O83": 1.606, "F227": 1.625}, "bond_angles_degrees": [100.9, 108.6, 109.0, 111.7, 112.7, 113.3], "iao_charge": 1.86, "iao_charge_in_the_clean_stack": 1.77}, {"atom": "Zr19", "bonds_angstrom": {"O209": 1.942, "O43": 1.974, "O47": 2.005, "O100": 2.058, "O198": 2.258, "F227": 2.378}, "iao_charge": 1.6, "iao_charge_in_the_clean_stack": 1.6}, {"atom": "Zr10", "bonds_angstrom": {"O179": 1.943, "O195": 2.066, "O177": 2.079, "O210": 2.095, "O91": 2.121, "O220": 2.583}, "iao_charge": 1.64, "iao_charge_in_the_clean_stack": 1.64}, {"atom": "O215", "bonds_angstrom": {"Zr23": 2.034, "Zr1": 2.051, "Zr33": 2.104}, "bond_angles_degrees": [108.3, 111.6, 139.8], "iao_charge": -0.74, "iao_charge_in_the_clean_stack": -0.83}, {"atom": "Zr24", "bonds_angstrom": {"O72": 1.946, "O162": 1.99, "O222": 2.038, "O80": 2.079, "O191": 2.082}, "iao_charge": 1.67, "iao_charge_in_the_clean_stack": 1.67}, {"atom": "O195", "bonds_angstrom": {"Zr10": 2.066, "Zr20": 2.147, "Zr33": 2.162}, "bond_angles_degrees": [105.4, 110.2, 118.8], "iao_charge": -0.82, "iao_charge_in_the_clean_stack": -0.84}], "distances_across_the_defect_angstrom": {"Si131–Zr19": 3.54}, "new_bonds_angstrom": {"Zr1–F226": 2.13, "Zr10–O210": 2.1, "Zr19–F227": 2.38, "Zr23–O215": 2.03, "Zr36–F226": 2.2, "Si131–F227": 1.62}, "broken_bonds_angstrom": {"Zr10–O215": 3.54, "Zr24–O195": 3.04}, "largest_move_of_a_host_atom_angstrom": {"within 5 Å": 1.57, "beyond": 0.53}, "included_correction_for_periodic_images_eV": 0.0, "near_atoms_angstrom": {"Zr19": [0.82, -0.45, -0.87], "O47": [-0.48, 1.08, -0.82], "F227": [-0.84, -1.6, 0.39], "O209": [1.64, -0.59, 0.89], "Si131": [-1.43, -1.05, 1.8], "O76": [-0.24, -0.39, 2.63], "O83": [-2.48, 0.05, 1.29], "O100": [0.02, -1.62, -2.35], "O43": [1.74, 0.73, -2.16], "Si148": [1.35, -0.75, 2.45], "Zr23": [-2.58, 1.44, -1.02], "Zr1": [0.35, 2.6, -2.05], "O198": [2.43, -1.94, -1.37], "O193": [-2.75, -0.45, -2.01], "F226": [1.72, 3.21, -0.54], "O215": [-1.68, 2.65, -2.38], "O61": [-2.11, -2.26, 2.57], "O177": [0.14, -4.08, -0.72], "O91": [-2.88, -3.39, -1.55], "O210": [-0.14, 4.52, -1.33], "O44": [1.31, 4.49, 1.84], "O79": [2.2, 3.27, -3.14], "O220": [-0.91, -3.87, -3.25], "O191": [4.86, 2.34, -0.45], "Si154": [2.86, 4.12, 2.06], "Zr10": [-1.66, -5.06, -1.08], "Zr36": [1.35, 5.31, -0.01], "O179": [-2.01, 5.36, 0.74], "O162": [3.49, 4.7, 0.65], "Zr33": [-3.09, 3.68, -3.55], "O72": [-4.4, 4.37, 1.06], "O195": [-3.34, 5.12, -1.95], "O80": [4.58, 4.14, -2.27], "Zr20": [-4.51, -4.22, -2.62], "Zr24": [5.21, 4.39, -0.3], "O222": [5.31, -4.66, -0.87]}}], "higher_forms_with_the_passivant": {"charge 0": {"HSE06": [{"eV_higher": 0.19, "net_spin_moment_mu_B": 0, "new_bonds_angstrom": {"Zr1–F226": 2.18, "Zr3–O210": 2.33, "Zr6–O79": 2.22, "Zr14–O171": 2.6, "Zr19–F226": 2.19, "Zr19–F227": 2.46, "Zr35–O120": 2.67, "Si131–F227": 1.61}, "broken_bonds_angstrom": {"Zr40–O207": 2.9}}], "r²SCAN": [{"eV_higher": 0.2, "net_spin_moment_mu_B": 0, "new_bonds_angstrom": {"Zr1–F226": 2.21, "Zr3–O210": 2.34, "Zr6–O79": 2.21, "Zr14–O171": 2.52, "Zr19–F226": 2.19, "Zr19–F227": 2.42, "Zr20–O80": 2.78, "Zr35–O120": 2.45, "Si131–F227": 1.62}}, {"eV_higher": 0.27, "net_spin_moment_mu_B": 0, "new_bonds_angstrom": {"Zr1–F226": 2.2, "Zr10–O210": 2.35, "Zr14–O171": 2.67, "Zr19–F226": 2.17, "Zr19–F227": 2.43, "Zr35–O43": 2.48, "Si131–F227": 1.61}}, {"eV_higher": 0.33, "net_spin_moment_mu_B": 0, "new_bonds_angstrom": {"Zr8–F227": 2.17, "Zr9–O100": 2.11, "Zr14–O50": 2.35, "Zr19–F226": 2.42, "Zr19–F227": 2.13, "Zr25–F227": 2.46, "Si131–F226": 1.6}, "broken_bonds_angstrom": {"Zr9–O204": 3.13, "Zr11–O69": 3.22, "Zr20–O50": 3.03}}, {"net_spin_moment_mu_B": 0, "new_bonds_angstrom": {"Zr1–F226": 2.36, "Zr6–O79": 2.3, "Zr8–F227": 2.22, "Zr9–O100": 2.34, "Zr14–O50": 2.3, "Zr19–F226": 2.09, "Zr19–F227": 2.08, "Zr20–O80": 2.77, "Si131–O209": 1.69}, "broken_bonds_angstrom": {"Zr9–O204": 3.05, "Zr11–O69": 3.13, "Zr17–O78": 2.85, "Zr20–O50": 3.05}}]}}, "charges_tried_and_not_held_with_the_passivant": {"r²SCAN": {"+2": "the charge or a change of bonds went elsewhere in the stack", "+1": "a hole lay in the stack's own filled states, wholly or in part"}}, "run_times": ["r²SCAN relaxation in our DFT code, 14 runs (224 to 225 atoms): 62 to 745 s each on 16 vCPUs (AMD EPYC, Intel Xeon).", "search of the defect's forms with the learned potential PET-MAD, 6 runs (224 to 226 atoms): 260 to 732 s each on 16 vCPUs (AMD EPYC, Intel Xeon).", "r²SCAN single point with a search for lower states in our DFT code, 4 runs (224 to 225 atoms): 146 to 842 s each on 16 vCPUs (AMD EPYC, Intel Xeon).", "r²SCAN rough single points on the proposed forms in our DFT code, 16 runs (224 to 226 atoms): 31 to 316 s each on 16 vCPUs (AMD EPYC, AMD EPYC 9755, Intel Xeon, Intel Xeon 6975P-C).", "relaxations with a learned potential, and not DFT, 14 runs (224 to 226 atoms): 5 to 36 s each on one shared H100.", "HSE06 relaxation in our DFT code (225 atoms): 460 s on 16 vCPUs (AMD EPYC).", "HSE06 single point with a search for lower states in our DFT code (225 atoms): 636 s on 32 vCPUs (AMD EPYC).", "HSE06 relaxation in our DFT code, 5 runs (224 atoms): 17 to 30 s each on one H200.", "HSE06 single point with a search for lower states in our DFT code, 3 runs (224 atoms): 35 to 61 s each on one H200.", "HISS single point with a search for lower states in our DFT code, 3 runs (224 atoms): 52 to 65 s each on one H200.", "HISS single point with a search for lower states in our DFT code (225 atoms): 663 s on 32 vCPUs (AMD EPYC).", "TASK single point with a search for lower states in our DFT code, 4 runs (224 to 225 atoms): 143 to 406 s each on 16 vCPUs (AMD EPYC, Intel Xeon).", "r²SCAN relaxation in our DFT code, 43 runs (225 to 226 atoms): 12 to 35 s each on one H100.", "r²SCAN single point with a search for lower states in our DFT code, 5 runs (226 atoms): 14 to 21 s each on one H100.", "HSE06 relaxation in our DFT code, 6 runs (226 atoms): 18 to 74 s each on one H100.", "HSE06 single point with a search for lower states in our DFT code, 4 runs (226 atoms): 38 to 54 s each on one H100.", "HISS single point with a search for lower states in our DFT code (226 atoms): 55 s on one H100."]}